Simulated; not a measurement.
{"formula": "GeSi", "space_group": "F-43m", "property": "point defect", "of": {"defect": "Mg on Si's site"}, "method": {"name": "DD-RSH-CAM supercell at one k-point, with the atoms relaxed from where r²SCAN left them after a search in PBEsol, and corrected for its size, with r²SCAN's changes of energy in a larger supercell of 128 atoms", "program": "VASP 6.6.1, with our DFT code for the band gap and the permittivities, our DFT code for the step to the valence-band top, and pydefect 0.10.1 for the correction", "known_error": "This sort of defect wasn't checked systematically, but donors' levels deeper than 0.1 eV were 0.4 eV from measured ones on average, and anion vacancies' 0.2 eV; those tests had no larger supercell and no relaxation in the hybrid. This method failed a later check on impurities of many sorts, though it would have passed without the cases in Ge. It missed 6 of 24 measured levels, and we allowed at most a fifth. With each missed one put at a band edge, it was off by 19% of the gap on average, and a guess of mid-gap by 28%. That leaves out 82 more, which it hadn't settled or hadn't been run for. Of the 17 in hosts other than Ge it missed 3, and was off by 14%, against that guess's 25%. Any check of this hybrid's levels against measurement, here or in the notes, used r²SCAN's step from the supercell's highest filled level to the valence-band top. None was repeated with the hybrid's own step, which is used here. That step is calculated in our DFT code, and is taken to be the same in VASP."}, "notes": ["This Mg has no valence electron left to give once the defect's charge is −2, so at 0 the further holes are on the host's atoms. Only the nearest neighbours are listed, so longer bonds may be left out."], "caution": "Some of these results are doubtful; see the notes after them.", "values": {"host_band_gap_eV": 1.01, "stable_charges": [0, -1, -2], "further_charges_may_be_stable": true, "transition_levels": [{"charges": "0/-1", "above_valence_band_eV": null, "below_conduction_band_eV": null}, {"charges": "-1/-2", "above_valence_band_eV": 0.72, "below_conduction_band_eV": 0.28}]}, "structure": {"cell": {"a": 5.545}, "sites": [["Ge", "4a", 0, 0, 0], ["Si", "4c", 0.25, 0.25, 0.25]], "relaxed_in": "r²SCAN", "starting_structure": "a calculated one from the Materials Project"}, "ground_state": {"method": "r²SCAN", "program": "our DFT code", "energy_above_hull_meV_per_atom": 13, "magnetic_order": "none"}, "notes_on_the_results": {"notes": ["Charges from +2 to −2 were calculated, in a supercell of 54 atoms whose images lie 11.8 Å apart. There, at one mean-value k-point, away from Γ, VASP relaxed 16 defect structures with PBEsol, and then, with r²SCAN, the best at each charge that the defect held. A relaxation stops, often at its first step in the second functional, once it is predicted to gain under 4 meV more in the first or 8 meV in the second, and that gain is counted. One that runs out of steps may have up to 50 meV left. The size correction (after Kumagai and Oba) uses a static permittivity of 13.0.", "VASP then relaxed the perfect cell and five of the defect's structures in DD-RSH-CAM, on the same lattice. The perfect cell's atoms hardly moved. The valence-band top is the perfect cell's highest level, moved by DD-RSH-CAM's own step from its k-point to the true top, and the gap of 1.0 eV is DD-RSH-CAM's by our DFT code. The step from the perfect cell's highest filled level to the valence-band top is 0.23 eV, by two DD-RSH-CAM runs in our DFT code on r²SCAN's structures: the perfect supercell at its one k-point, and the crystal's own cell on a k-mesh. Having only one k-point shifts that level, usually downwards through the exact exchange, and counting the step from it cancels that error. DD-RSH-CAM's share of exact exchange falls from 100% at short range to 8% at long range, which is the inverse of the crystal's electronic permittivity, and is half way between at 0.4 Å.", "A carrier is widely spread in the hybrid. In so small a cell its exchange with itself and the size correction then make its level too deep, so that isn't settled. In our tests such acceptors came out 0.15 to 0.35 eV deeper than measured.", "A charge of +1 isn't counted, since its last carriers are probably the band's own, which only so small a cell holds near the defect.", "With r²SCAN, VASP also relaxed the states that are stable or nearly so in a larger supercell, of 128 atoms whose images lie 15.7 Å apart, and corrected them likewise. That changed their energies by +0.08 eV at +1, +0.12 eV at 0, +0.02 eV at −1 and −0.11 eV at −2. DD-RSH-CAM wasn't run in that cell, and its energies at those charges are given the same changes. A still larger cell might move a level by up to as much again, either way.", "As the Fermi level rises through the gap, the defect's charge seems to go from +1 to 0, then −1, then −2. (+1/0) isn't settled, and came out 0.11 eV above the valence-band top and 0.90 eV below the conduction-band bottom. (0/−1) isn't settled, and came out 0.39 eV above the valence-band top and 0.62 eV below the conduction-band bottom. (−1/−2) lies 0.72 eV above the valence-band top and 0.28 eV below the conduction-band bottom.", "Counting from the valence-band top, the study from r²SCAN's energies, in HSE06's gap of 1.1 eV, has (0/−1) at 0.24 eV; (−1/−2) at 0.56 eV. That puts (0/−1) 0.86 eV and (−1/−2) 0.54 eV below HSE06's conduction-band bottom.", "At a charge of −2, it has 4 Ge at 2.46 Å, where Si had 4 Ge at 2.40 Å. At a charge of −1, with one unpaired electron and 50% of the atoms' spin on two Ge, it has 4 Ge at 2.48 to 2.53 Å, where Si had 4 Ge at 2.40 Å. At a charge of 0, it has 4 Ge at 2.48 to 2.60 Å, where Si had 4 Ge at 2.40 Å. At a charge of +1, with one unpaired electron and 48% of the atoms' spin on three Ge, it has 4 Ge at 2.52 to 2.66 Å, where Si had 4 Ge at 2.40 Å.", "The defect's own relaxation in DD-RSH-CAM gained 0.02 eV at +2, 0.02 eV at +1, 0.02 eV at 0, 0.01 eV at −1 and 0.00 eV at −2. At a charge of +1 a carrier has a wide orbital, which in so small a cell gains up to 0.14 eV too much by exchange with itself, so it may be bound that much less.", "The following capture's numbers are only for information, and aren't settled, since its level isn't. At a charge of 0 the defect can capture an electron from the conduction-band bottom, which frees 0.62 eV. The atoms then move, by 1.4 amu^½ Å in mass-weighted distance, and give 0.11 eV to phonons, so the emission peaks at 0.51 eV. By the forces that set off that motion, the phonons' mean energy is 36 meV, and so the Huang–Rhys factor is 3.2. That makes the band 0.15 eV wide at half its height in the cold, and 0.19 eV at 300 K. The two states' parabolas cross 0.56 eV up, which is the classical barrier to capture without light. Any error in DD-RSH-CAM's gap passes into these energies.", "That near the conduction-band bottom, and at so high a charge, (−1/−2) may not lie in the gap at all, given the error of the correction for the cell's size.", "In r²SCAN another spin lay about as low at a charge of 0. The hybrid wasn't run with that spin, so such a charge may be more stable than it seems here.", "Another form of this crystal is 5 meV per atom lower, so this one may be unstable to a distortion that this supercell can't hold.", "The functionals r²SCAN, HSE06 and DD-RSH-CAM agree that this defect can turn negative (an acceptor level), and that it is stable at a charge of 0, −1 and −2. A level counts here however deep it is, and needn't dope the crystal. Further charges may be stable in HSE06 and DD-RSH-CAM. The one level that can be compared is (−1/−2): r²SCAN, HSE06 and DD-RSH-CAM put it 51%, 64% and 71% of the way up their gaps, and differ by 20% of the gap. Levels that aren't settled in HSE06 or DD-RSH-CAM are left out of this comparison, and the functionals may differ more on those. These results aren't independent: each hybrid starts from r²SCAN's structures and spins and tries no other charge, and r²SCAN takes HSE06's band edges.", "The remaining notes are on the crystal's structure and ground state.", "At its size, the gap in r²SCAN is typically 20 to 40% too narrow, by our tests, and can be under half the real one."]}, "run_times": {"this_property": ["Our DFT code, r²SCAN DFPT permittivity and Born charges with their ground state (2 atoms, 7×7×7 k-mesh, 10×10×10 k-mesh for the density and further k-points of its own for the field's response): 20 s on 4 vCPUs (Intel Xeon Platinum 8488C).", "Our DFT code, RPA@r²SCAN dielectric matrix at one q-point with its ground state (2 atoms, 2×2×2 k-mesh, 383 empty bands, 150 eV screening cutoff): 2 s on 4 vCPUs (AMD EPYC).", "Our DFT code, DD-RSH-CAM single point (2 atoms, 7×7×7 k-mesh): 4 s on 16 vCPUs (AMD EPYC).", "Our DFT code, DD-RSH-CAM's screened stand-in single point with band energies (2 atoms, 7×7×7 k-mesh, bands at 3 k-points): 7 s on 16 vCPUs (AMD EPYC).", "Our DFT code, r²SCAN single point (2 atoms, 6×6×6 k-mesh): 2 s on 4 vCPUs (AMD EPYC 9R05).", "Our DFT code, HSE06 single point with band energies (2 atoms, 7×7×7 k-mesh, bands at 3 k-points): 6 s on 16 vCPUs (AMD EPYC).", "Our DFT code, r²SCAN single point with band energies (2 atoms, 432 k-points, bands at 4 k-points): 3 s on 4 vCPUs (Intel Xeon 6975P-C).", "Our DFT code, r²SCAN DFPT Γ-point phonons, permittivity and Born charges with their ground state (2 atoms, 7×7×7 k-mesh, 10×10×10 k-mesh for the density and further k-points of its own for the field's response): 12 s on 4 vCPUs (Intel Xeon 6975P-C).", "pydefect, finite-size charge corrections, 25 runs: 1 to 3 s each on 4 vCPUs, summing to 59 s.", "Our DFT code, DD-RSH-CAM single point of the perfect supercell for the step to the valence-band top (54 atoms, 1 k-point): 11 s on 16 vCPUs (Intel Xeon).", "Our DFT code, DD-RSH-CAM single point with band edges for the step to the valence-band top (2 atoms, 576 k-points): 10 s on 16 vCPUs (Intel Xeon).", "Its runs, timed or not, include those on the perfect crystal, and the semilocal search for the defect's structures."]}}